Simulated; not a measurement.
{"formula": "Lu2WO6", "space_group": "P2/c", "property": "Seebeck coefficient against doping and temperature", "of": {"carriers": "holes"}, "method": {"name": "Boltzmann equation at a constant relaxation time, on r²SCAN's bands with spin–orbit coupling", "program": "The DFT code and BoltzTraP2 26.3.1", "known_error": "In our only tests with gaps over 1 eV in r²SCAN, on three oxides and TiCoSb, whose gaps reach 2.2 eV, it fell short of all 14 measured coefficients, typically by a third. Our checks add no k-points between the lines that a note describes, so a value can occasionally be off by several times what they show, above all where many bands cross near an edge, as in a supercell."}, "notes": ["r²SCAN puts lutetium's filled 4f level too high, which may make the holes too heavy. In our tests on 66 wide-gap oxides of Lu, their conductivity mass in r²SCAN was typically 1.5 times that on HSE06's bands, and in 20 it was over twice that.", "Each mass is that of one parabolic band with as many holes and the same conductivity or Seebeck coefficient.", "The values without an axis are for grains of all orientations side by side. In so low a symmetry the axes are the conductivity's principal ones, which are found anew at each doping and temperature.", "While one sign of carrier conducts, the coefficient depends on how the relaxation time changes with energy, and not on its length. The second set of values has scattering in proportion to the density of states, which in doped crystals missed measurements by more, nearly always falling short, and sometimes had the wrong sign.", "Doping only moves the Fermi level in the static crystal's bands, which is crude at 10²¹ per cm³. Phonon drag and polarons are left out, and whether the crystal can be so doped or so heated isn't calculated.", "The remaining notes are on the crystal's structure and ground state.", "In a wide-gap oxide of Ti, V, Nb, Ta, Mo or W, the gap in r²SCAN is typically 0 to 15% below the measured edge of absorption, by our tests.", "With spin–orbit coupling a gap in r²SCAN is usually too narrow, so it needn't be nearer the real one than the gap without."], "caution": "Some of these results are doubtful; see the notes after them.", "values": {"net_doping_per_cm3": [1e+18, 1e+19, 1e+20, 1e+21], "seebeck_coefficient_microvolt_per_K": {"300 K": [801, 603, 404, 203], "600 K": [845, 647, 448, 249], "900 K": [874, 676, 477, 278]}, "seebeck_coefficient_with_scattering_by_density_of_states_microvolt_per_K": {"300 K": [796, 598, 399, 197], "600 K": [835, 636, 438, 238], "900 K": [862, 663, 465, 265]}, "seebeck_coefficient_by_axis_microvolt_per_K": {"best conducting": {"300 K": [802, 603, 404, 201], "600 K": [837, 639, 440, 240], "900 K": [866, 667, 469, 269]}, "second": {"300 K": [null, null, null, null], "600 K": [null, null, null, null], "900 K": [null, null, null, null]}, "third": {"300 K": [795, 597, 399, 208], "600 K": [875, 676, 478, 282], "900 K": [912, 713, 515, 317]}}, "conductivity_over_relaxation_time_1e18_per_ohm_m_s": {"300 K": [0.0017, 0.017, 0.17, 1.7], "600 K": [0.0013, 0.013, 0.13, 1.2], "900 K": [0.00099, 0.0099, 0.099, 0.96]}, "conductivity_over_relaxation_time_by_axis_1e18_per_ohm_m_s": {"best conducting": {"300 K": [0.0034, 0.034, 0.34, 3.3], "600 K": [0.0024, 0.024, 0.24, 2.3], "900 K": [0.0018, 0.018, 0.18, 1.7]}, "second": {"300 K": [null, null, null, null], "600 K": [null, null, null, null], "900 K": [null, null, null, null]}, "third": {"300 K": [0.00048, 0.0048, 0.047, 0.44], "600 K": [0.0004, 0.004, 0.04, 0.39], "900 K": [0.00036, 0.0036, 0.036, 0.35]}}, "fermi_level_below_the_valence_band_top_eV": {"300 K": [-0.19, -0.14, -0.07, -0.01], "600 K": [-0.43, -0.31, -0.19, -0.06], "900 K": [-0.68, -0.5, -0.32, -0.14]}, "conductivity_mass_in_electron_masses": {"300 K": [16, 16, 16, 17], "600 K": [22, 22, 22, 23], "900 K": [28, 28, 28, 30]}, "seebeck_mass_in_electron_masses": {"300 K": [11, 11, 11, 9.9], "600 K": [7.6, 7.6, 7.6, 7.2], "900 K": [6.3, 6.3, 6.3, 6.1]}, "highest_power_factor_over_relaxation_time_1e10_W_per_m_K2_s": {"300 K": 7.0, "600 K": 7.7, "900 K": 7.4}, "doping_at_that_power_factor_per_cm3": {"300 K": 1e+21, "600 K": 1e+21, "900 K": 1e+21}, "seebeck_coefficient_at_that_power_factor_microvolt_per_K": {"300 K": 203, "600 K": 249, "900 K": 278}, "gap_of_these_bands_eV": 3.37}, "structure": {"cell": {"a": 7.536, "b": 5.258, "c": 11.195, "beta": 104.74}, "sites": [["Lu", "2e", 0, 0.1833, 0.25], ["Lu", "2f", 0.5, 0.2395, 0.25], ["Lu", "4g", 0.2963, 0.3167, 0.9213], ["W", "4g", 0.2213, 0.2438, 0.6132], ["O", "4g", 0.012, 0.142, 0.8863], ["O", "4g", 0.1326, 0.3466, 0.4499], ["O", "4g", 0.2105, 0.4827, 0.2291], ["O", "4g", 0.2894, 0.036, 0.7744], ["O", "4g", 0.3476, 0.0332, 0.0696], ["O", "4g", 0.4396, 0.4588, 0.604]], "relaxed_in": "r²SCAN", "starting_structure": "a measured one from the Crystallography Open Database"}, "ground_state": {"method": "r²SCAN", "program": "dft", "energy_above_hull_meV_per_atom": 0, "magnetic_order": "none"}, "notes_on_the_results": {"notes": ["The holes are so heavy that they may hop rather than move in bands, which the calculation assumes.", "The bands have a gap of 3.37 eV, against a gap of 3.54 eV without spin–orbit coupling.", "Within 0.3 eV of their top, the valence bands have maxima at the zone-boundary point k = (0.5, 0, 0) (one valley), at the zone-boundary point k = (0.5, 0, −0.5) (one valley, 0.02 eV lower), at Γ (one valley, 0.02 eV lower), at a point near k = (0.21, 0, 0.14) (one valley, 0.07 eV lower) and further off at other points. Here k is in the reciprocal axes of the conventional cell. Valleys with a barrier of under 15 meV between them count as one. Where two bands cross, the interpolation can make the crossing look like a valley.", "The sums count the calculated bands' states within 1.2 eV of the band edges, with BoltzTraP2's limit on the Fermi function's argument (fd._FD_XMAX) set to 60. For the second set, our script finds the mean squared velocity at each energy in bins of 0.005 meV, on up to eight randomly shifted k-meshes.", "BoltzTraP2 interpolated the bands from 234 k-points that symmetry leaves distinct, and misses further points near the edges by about 1 meV. The crystal's lattice planes lie up to 10.8 Å apart, so each k-point near a band edge was put on a line of 12 across the zone, at right angles to those planes. As a check, the sums were repeated with lines of half as many, and with a Fourier series that is smoother from one line to the next, each time with other random shifts. That changes the given tables of Seebeck coefficients and conductivities by 4% or less, with a coefficient's size taken as at least 86 μV/K and at most 500. Any that it changes by over 5%, or doesn't give, is null, as is an axis's coefficient wherever its conductivity is. So is any mass or power factor that rests on one, or itself changes by over 10%, or whose best doping isn't settled.", "The highest power factor is sought among the dopings of 10¹⁷ to 10²¹ per cm³ that give the coefficient the carriers' own sign, and leave the Fermi level within 0.5 eV of the gap. At 300, 600 and 900 K it is still rising at one of those limits.", "The remaining notes are on the crystal's structure and ground state.", "Learned potentials relaxed some other structures of this formula and put them higher, and DFT didn't calculate them, so one may still be lower.", "The ground state's band edges weren't searched for again with spin–orbit coupling, so its gap with that may be too wide."]}, "run_times": {"this_property": ["r²SCAN+SOC single point with band energies, 2 runs (36 atoms, 24 k-points): 58 s (bands at 33 k-points) and 91 s (bands at 59 k-points) on 16 vCPUs (AMD EPYC).", "r²SCAN+SOC single point with band energies, 2 runs (36 atoms, 24 k-points, bands at 88 k-points): 2.8 to 3.0 min each on 16 vCPUs (Intel Xeon).", "BoltzTraP2, band interpolation and Boltzmann transport, 3 runs (36 atoms, 56 bands): from 63 s to 99 s (both of those: 234 irreducible k-points) on 4 vCPUs (Intel Xeon), summing to 3.8 min.", "BoltzTraP2, band interpolation and search for valleys (36 atoms, 56 bands, 64 irreducible k-points): 2 s on 4 vCPUs (AMD EPYC).", "Together these used 2.5 vCPU-hours."]}}